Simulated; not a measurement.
{"title": "Selective deposition: a molecule's loss from a full layer of SiMe₂(NMe₂)₂ [bis(dimethylamino)dimethylsilane] on amorphous MoO₃ with 4.1 OH per nm² (a model of molybdenum's native oxide), by H₂O [water]", "notation": "A star marks what is bound to the surface. Where an atom or a bond is called the face's, it may be the layer's.", "scope": "Only a few sorts of loss were searched, and “the by-product” is whatever leaves the layer. No other isomer of what leaves was searched.", "series": [{"series": "Selective deposition: a molecule's loss from a layer of SiMe₂(NMe₂)₂ [bis(dimethylamino)dimethylsilane] on each surface, by H₂O [water]", "what_changes": "the surface"}, {"series": "Selective deposition: a molecule's loss from a layer of each inhibitor on amorphous MoO₃ with 4.1 OH per nm² (a model of molybdenum's native oxide), by H₂O [water]", "what_changes": "the inhibitor"}, {"series": "Selective deposition: a molecule's loss from a layer of SiMe₂(NMe₂)₂ [bis(dimethylamino)dimethylsilane] on amorphous MoO₃ with 4.1 OH per nm² (a model of molybdenum's native oxide), by each co-reactant", "what_changes": "the co-reactant"}], "method": {"slab": "The slab is a free film of fixed area, which a learned potential quenched from the melt, gave three split water molecules on top, and annealed. r²SCAN+rVV10 then relaxed it, and found no lower form in three anneals of 2 ps from 600 K. Its lower part is held, and its back is bare. It carries a layer of SiC₄H₁₂N from SiMe₂(NMe₂)₂, held by Si–O bonds, in place of some of the face's H (SiMe₂(NMe₂)₂ + H* → SiC₄H₁₂N* + C₂H₇N), with 3 in the cell, or 2.0 per nm². Learned potentials proposed that packing, and it's full by our own criterion. For each sort of loss up to three molecules were tried, from the half that the potential finds better held (or the nearest pairs, for a disulfide), and the easiest is given. A weaker one may go sooner, and the last ones later. For this record DFT relaxed all but the 43 held atoms of the slab's 156 (Mo₂₄Si₃C₁₂H₃₉N₃O₇₅), in a periodic cell of 13.00 by 13.00 Å at 120° (1.46 nm²) that is 32.5 Å high.", "dft": "Plane-wave PAW DFT, with a cutoff of 540 eV (around which the plane waves fade out), the Γ point alone, Gaussian smearing of 0.01 eV and a dipole correction. Each gas is one molecule in a box, at the same cutoff. Structures were converged on r²SCAN+rVV10's own forces, to 0.03 eV/Å unless a doubt says otherwise, by our optimiser, in which a learned potential only chooses the next point. Each energy is then a single point with a search for lower electronic states, magnetic ones included. The values in HSE06-D3(BJ), optB88-vdW and rev-vdW-DF2 are such single points on r²SCAN+rVV10's structures, and not those methods' own minima or saddles. ωB97M-V was run only where r²SCAN+rVV10 gives the slab a gap of over 1.2 eV in all the states concerned.", "search_for_poses": "The bound state is the lowest unreacted one that the searches for reactions met, so only places near the reacting sites were tried.", "search_for_reactions": "The sorts of reaction were chosen by rule, from the molecule's groups and the face's sites. Each was searched with the potential PET-MAD (PET-MAD-S 1.6, learned from r²SCAN without spin), with D3(BJ) added, from many docked starts at a few sites of each kind, by climbing from half-made bonds and by driving them. DFT followed the likeliest paths of the likeliest sorts, going by their tops and by how firmly their products are held. A product is its own path's, where one was joined, and a lower one may lie at another site. No barrier was searched for between the gas, the bound state and a path's own start. A lower path, or another reaction altogether, may exist.", "warnings": "The optimiser's points go through the program's interface for dynamics, which can warn of a trajectory's energy whenever the search jumps to an unrelated structure. A real change of electronic state at a given structure shows against its single point, and is then listed as a doubt.", "states": "All of these are r²SCAN+rVV10's, unless a key names another method. An atom's number is its place in the cell, and a bonded neighbour is any atom within about 1.3 times the sum of the covalent radii, which at a saddle can be a mere contact. An imaginary wavenumber is from DFT's curvature along a direction that the optimiser's model gave, so its size is a lower limit. A slab's gap and edges are those of the whole thin slab at its k-points, surface states and underside included, so they aren't the material's own. Where a molecule has no bound empty level, its LUMO is a state of its box. The dipole is the whole cell's, and is positive where its positive end is on top. Positions are those of the molecule and the atoms that hold it, with the vacuum along +z."}, "known_errors": ["This method's transition states missed our check against measurements: r²SCAN+rVV10 put 18 of 19, mostly of small molecules on silicon and metals, lower against the gas than experiments do, and was off by 0.38 eV on average (76% of their mean size, or 3.7 decades in a rate at 250 °C), and rev-vdW-DF2 by 0.30 eV (59%). A second check judged r²SCAN+rVV10's mean errors by pass marks that we fixed beforehand. Its measurements are mostly of small molecules, and its desorptions mostly of weakly bound ones, near 200 K. The 55 free-energy barriers to desorption from metals were 22% off, mostly too high, which passes, but is no better than guessing one value for all (rev-vdW-DF2 was 30% off, mostly too low, and misses). Without Au and Ag r²SCAN+rVV10's error is 32%, which would miss. The 31 on bare oxides and graphite were 18% off, which passes (rev-vdW-DF2 was 29% off, and misses). The 20 prefactors of desorption were 1.5 decades off, mostly too high, which only just passes, but is no better than guessing one value for all. The 16 free-energy barriers to a first reaction on metals were 26% off, mostly too low, which misses (rev-vdW-DF2 was 26% off, mostly too low, and misses). The 14 free-energy barriers to a layer's decomposition on metals were 51% off, mostly too high, which misses, and is no better than guessing one value for all (rev-vdW-DF2 was 50% off, and misses). The worst was four times too high, in a perfect layer that left its fragments no free site, and 3 more layers gave no value. The 10 chances that a precursor reacts at a collision were 4.2 decades off, too high in 8, which misses, and is no better than guessing one value for all (rev-vdW-DF2 was 4.0 decades off, too high in 8, and misses). About half of those references are our estimates from the dose that saturates a face, whereas the calculation is for its best site. The 12 chances that H₂ or CH₄ reacts at a collision with a metal were 1.6 decades off, too high in 12, which passes (rev-vdW-DF2 was 1.0 decades off, too high in 10, and passes). The 43 full layers' densities were 27% off, which misses. On metals the outcome was right for 42 of 43 molecules that react on heating, and 18 of 27 that leave whole, which misses. Another 5 of its slowest cases hadn't ended. No rate was checked for a precursor of Mo, Ru or Hf, on a native oxide, or for any precursor on a layer.", "Outside the rates, energies are electronic ones, extrapolated to no smearing, with no zero-point, thermal or entropy terms and no spin–orbit coupling. They hold for this slab and coverage, and the slab's size wasn't varied for this case.", "The layer is one small, perfect patch, and its neighbours' rearranging adds noise to every energy. A molecule beside a gap, a step or an earlier loss may go much sooner. One that has made further bonds to the face or to its neighbours, which this layer leaves out, may go much later.", "These are calculated steps on ideal slabs, and no forecast of whether or where a film grows, even where the methods agree. A rule that we built on such steps called 22 of 50 published cases of selective deposition rightly (44%), where always saying “no selectivity” gets 25."], "doubts": ["This is one patch of 1.5 nm² of one glass, whose sites differ from each other and from other patches'. It has a hollow about 5 Å deep. All of its Mo is Mo(VI), where a real native oxide has lower oxides and the metal beneath it, which can take or give electrons.", "Some of these results are doubtful; see the notes after them."], "binding": {"value": {"quantity": "adsorption energy, which is negative where it binds. With its sign turned it's the barrier to desorption, if none lies in the way of adsorption", "eV": {"r²SCAN+rVV10": -0.9, "HSE06-D3(BJ)": -0.81, "optB88-vdW": -0.84, "rev-vdW-DF2": -0.74}, "agreement": "The slab's 4 methods with dispersion agree on the sign, and span 0.16 eV, or 18% of r²SCAN+rVV10's value."}, "held_by": "1 bond between its O and the face's Mo and 3 hydrogen bonds between its H and the face's O", "shortest_distances_Å": {"its O to the face's Mo": 2.36, "its H to the face's O": 1.86}, "states": {"the surface alone": {"bonded_neighbours_Å": {"Mo25": "O15 1.68, O83 1.81, O54 1.81, O12 1.84, O11 2.32", "O56": "H98 1.01, Mo73 1.82"}, "bader_charges_e": {"Mo25": 2.78, "O56": -1.06}, "gap_eV": {"r²SCAN+rVV10": 0.39, "HSE06-D3(BJ)": 1.1}, "band_edges_from_the_vacuum_eV": {"r²SCAN+rVV10": {"highest_filled": -5.06, "lowest_empty": -4.67}, "HSE06-D3(BJ)": {"highest_filled": -5.66, "lowest_empty": -4.56}}, "dipole_e_Å": 1.36}, "the free molecule": {"bonded_neighbours_Å": {"O157": "H158 0.96, H159 0.96", "H158": "O157 0.96"}, "bader_charges_e": {"O157": -1.13, "H158": 0.57}, "homo_lumo_gap_eV": {"r²SCAN+rVV10": 7.22, "HSE06-D3(BJ)": 7.97}}, "the bound molecule": {"bonded_neighbours_Å": {"Mo25": "O15 1.68, O54 1.82, O83 1.83, O12 1.88, O157 2.36, O11 2.40", "O56": "H98 1.00, Mo73 1.86", "O157": "H159 0.97, H158 0.98, Mo25 2.36", "H158": "O157 0.98"}, "bader_charges_e": {"Mo25": 2.8, "O56": -1.12, "O157": -1.21, "H158": 0.64, "sum over the atoms from the gas": 0.04}, "gap_eV": {"r²SCAN+rVV10": 0.51, "HSE06-D3(BJ)": 1.21}, "dipole_e_Å": 1.42}}, "vibrations": {"method": "r²SCAN+rVV10, harmonic, with imaginary wavenumbers written as negative", "moving_atoms": "H3O2", "zero_point_energy_less_the_reactants_eV": 0.12, "wavenumbers_per_cm": [3719, 3460, 2909, 1605, 978, 800, 743, 687, 604, 369, 293, 277, 228, 199, 187]}, "positions_Å": "O11 6.04 2.48 12.07; O12 6.28 2.92 14.76; O15 6.55 0.10 15.33; Mo25 6.40 1.18 14.05; O54 7.42 0.43 12.75; O56 9.84 -0.83 15.39; Mo73 11.47 -0.87 16.27; O83 4.64 0.85 13.65; H98 9.40 -1.63 14.98; O157 8.56 1.64 14.87; H158 9.08 0.81 14.96; H159 9.14 2.30 14.48"}, "notes_on_the_binding": ["HSE06-D3(BJ)'s values are less sure, since the program warned of the surface alone and the bound molecule (dispersion reference change)."], "reactions": [{"sort": "the group's removal with the co-reactant", "equation": "C₄H₁₂NSi* + H₂O → C₄H₁₃NOSi + H*", "outcome": "DFT joined no sound path from the reactants to the product. Nor did it find a saddle near the proposed top.", "doubts": ["Some of these results are doubtful; see the notes after them."], "values": [{"quantity": "barrier, from the bound molecule to the constrained top", "eV": {"r²SCAN+rVV10": 0.73, "HSE06-D3(BJ)": 0.75, "optB88-vdW": 0.68, "rev-vdW-DF2": 0.62}, "agreement": "The slab's 4 methods with dispersion span 0.13 eV, or 18% of r²SCAN+rVV10's value."}, {"quantity": "energy of the constrained top, from the reactants apart", "eV": {"r²SCAN+rVV10": -0.17, "HSE06-D3(BJ)": -0.07, "optB88-vdW": -0.16, "rev-vdW-DF2": -0.13}, "agreement": "The slab's 4 methods with dispersion agree on the sign, and span 0.10 eV, or 59% of r²SCAN+rVV10's value."}, {"quantity": "reaction energy with the by-product in the gas, from the reactants apart", "eV": {"r²SCAN+rVV10": 0.89, "HSE06-D3(BJ)": 1.03, "optB88-vdW": 1.09, "rev-vdW-DF2": 0.84}, "agreement": "The slab's 4 methods with dispersion agree on the sign, and span 0.25 eV, or 28% of r²SCAN+rVV10's value."}], "notes": ["HSE06-D3(BJ)'s values are less sure, since the program warned of the surface before the step, the surface after the step and the constrained top (dispersion reference change)."], "states": [{"state": "the constrained top", "lengths_Å": {"Si103–O157": 1.8, "H158–O14": 1.82, "O157–H158": 0.99, "Si103–O14": 2.76}, "bonded_neighbours_Å": {"O14": "Mo17 1.71", "Si103": "N113 1.68, O157 1.80, C104 1.85, C108 1.85", "O157": "H158 0.99, H159 1.02, Si103 1.80", "H158": "O157 0.99"}, "bader_charges_e": {"O14": -0.9, "Si103": 3.08, "O157": -1.38, "H158": 0.67}, "gap_eV": {"r²SCAN+rVV10": 0.36, "HSE06-D3(BJ)": 1.17}, "dipole_e_Å": 1.48}, {"state": "the surface after the step", "is": "a minimum", "lengths_Å": {"H158–O97": 0.97}, "bonded_neighbours_Å": {"O97": "H158 0.97, Mo73 1.87", "H158": "O97 0.97"}, "bader_charges_e": {"O97": -1.05, "H158": 0.62}, "gap_eV": {"r²SCAN+rVV10": 0.33, "HSE06-D3(BJ)": 1.02}, "band_edges_from_the_vacuum_eV": {"r²SCAN+rVV10": {"highest_filled": -5.3, "lowest_empty": -4.96}, "HSE06-D3(BJ)": {"highest_filled": -5.88, "lowest_empty": -4.86}}, "dipole_e_Å": 1.11}], "positions_Å": {"the constrained top": "O14 -0.89 8.20 16.78; Mo17 -2.39 8.27 15.96; O97 4.69 11.60 17.76; Si103 1.24 8.18 18.53; C104 -0.33 8.20 19.51; C108 2.64 8.82 19.57; N113 1.62 6.73 17.77; Si121 5.03 12.38 19.24; C122 3.38 12.94 19.86; H123 3.00 13.72 19.20; H124 2.65 12.13 19.87; H125 3.45 13.36 20.86; C126 6.18 13.75 18.78; H127 5.67 14.43 18.10; H128 7.08 13.40 18.27; H129 6.48 14.31 19.67; C130 7.14 10.82 20.13; N131 5.77 11.27 20.32; C132 5.07 10.51 21.33; H133 7.17 9.79 19.76; H134 7.68 10.86 21.08; H135 7.67 11.46 19.42; H136 5.59 10.61 22.30; H137 5.04 9.44 21.09; H138 4.05 10.86 21.46; O157 1.18 9.56 17.37; H158 0.43 9.45 16.74; H159 2.03 9.82 16.86", "the surface after the step": "O14 -1.14 8.15 17.03; Mo17 -2.55 8.30 15.93; O97 4.60 11.62 17.59; Si103 0.01 8.14 18.30; C104 -1.04 8.11 19.82; C108 0.95 9.71 18.06; N113 1.01 6.78 18.15; H158 4.83 12.54 17.40"}, "notes_on_the_results": {"doubts": ["Its top is no saddle, but a structure on the way that stands in for one, so it's rough."]}}, {"sort": "the group's replacement by the co-reactant", "equation": "C₄H₁₂NOSi* + H₂O → C₄H₁₃NOSi + OH*", "outcome": "DFT joined no sound path from the reactants to the product. Nor did it find a saddle near the proposed top.", "doubts": ["Some of these results are doubtful; see the notes after them."], "values": [{"quantity": "barrier, from the bound molecule to the constrained top", "eV": {"r²SCAN+rVV10": 1.6, "HSE06-D3(BJ)": 1.85, "optB88-vdW": 1.42, "rev-vdW-DF2": 1.35}, "agreement": "The slab's 4 methods with dispersion span 0.50 eV, or 31% of r²SCAN+rVV10's value."}, {"quantity": "energy of the constrained top, from the reactants apart", "eV": {"r²SCAN+rVV10": 0.7, "HSE06-D3(BJ)": 1.03, "optB88-vdW": 0.58, "rev-vdW-DF2": 0.61}, "agreement": "The slab's 4 methods with dispersion agree on the sign, and span 0.45 eV, or 64% of r²SCAN+rVV10's value."}, {"quantity": "reaction energy with the by-product in the gas, from the reactants apart", "eV": {"r²SCAN+rVV10": 0.8, "HSE06-D3(BJ)": 0.97, "optB88-vdW": 1.0, "rev-vdW-DF2": 0.76}, "agreement": "The slab's 4 methods with dispersion agree on the sign, and span 0.24 eV, or 30% of r²SCAN+rVV10's value."}], "notes": ["HSE06-D3(BJ)'s values are less sure, since the program warned of the surface before the step, the adsorbed complex, the surface after the step and the constrained top (dispersion reference change)."], "states": [{"state": "the constrained top", "lengths_Å": {"H158–O14": 1.23, "O157–Mo17": 2.04, "O157–H158": 1.18, "O14–Mo17": 2.06}, "bonded_neighbours_Å": {"O14": "H158 1.23, Si103 1.68, Mo17 2.06", "Mo17": "O102 1.69, O26 1.73, O99 2.04, O157 2.04, O14 2.06, O79 2.19", "O157": "H159 0.97, H158 1.18, Mo17 2.04", "H158": "O157 1.18, O14 1.23"}, "bader_charges_e": {"O14": -1.43, "Mo17": 2.79, "O157": -1.2, "H158": 0.65}, "gap_eV": {"r²SCAN+rVV10": 0.34, "HSE06-D3(BJ)": 1.01}, "dipole_e_Å": 1.31}, {"state": "the surface after the step", "is": "a minimum", "lengths_Å": {"H158–O56": 1.0, "O157–Mo73": 1.87, "O157–H158": 3.7}, "bonded_neighbours_Å": {"O56": "H158 1.00, Mo73 1.83", "Mo73": "O38 1.67, O56 1.83, O157 1.87, O7 2.03, O19 2.07, O62 2.20", "O157": "H159 0.97, Mo73 1.87", "H158": "O56 1.00"}, "bader_charges_e": {"O56": -1.06, "Mo73": 2.87, "O157": -1.05, "H158": 0.67}, "gap_eV": {"r²SCAN+rVV10": 0.37, "HSE06-D3(BJ)": 1.16}, "band_edges_from_the_vacuum_eV": {"r²SCAN+rVV10": {"highest_filled": -5.4, "lowest_empty": -5.03}, "HSE06-D3(BJ)": {"highest_filled": -6.04, "lowest_empty": -4.88}}, "dipole_e_Å": 1.06}], "notes_on_the_results": {"doubts": ["Its top is no saddle, but a structure on the way that stands in for one, so it's rough."]}}], "rates": {"about": "Rates are by transition-state theory, from each named method's energies on r²SCAN+rVV10's structures, with a value for each temperature. The spread is the range of the methods' logarithms. rev-vdW-DF2 and optB88-vdW are close kin, so their agreement shows little. Gases are ideal, with their translation, rigid rotation, symmetry number and spin. Calculated vibrations are r²SCAN+rVV10's harmonic ones, of the whole molecule and of the surface's light atoms that it engages. A small imaginary one counts as real, and any under 50 cm⁻¹ is raised to that. Estimated vibrations come from a rule of ours, which turns a gas's rigid motions into soft vibrations and is fitted to calculated ones, so their prefactors are only typical ones. On 919 calculated states, most of them outside that fit, it misses the free energy's thermal part by 12% on average (about 13-fold in a rate at 280 °C), and by far more with bulky ligands, so it's shifted to match a like calculated state where there is one. Every site is taken to cover 0.2 nm², to match the calculated one, to ignore its neighbours and to trap each molecule that strikes it while it's empty. Desorption follows from that by detailed balance. “At once” marks a constant over kT/h, about 10¹³ s⁻¹, where this theory fails and no spread is given. A reaction's rate is how fast an unreacted site is converted for good, if that were its only reaction. A layer's group that leaves as a molecule counts as lost only once it's in the gas. The rate includes the wait for a molecule, so it can't exceed the collisions, and methods that all reach that limit may still differ on the barrier. Tunnelling, other conformers and a weakly bound molecule's free gliding are left out, so the spread isn't the whole error. These are single steps on an ideal face, and not rates of growth. An estimate of a top's vibrations is raised by 0.18 eV at 500 K, which is the median excess of the calculated ones in like losses.", "celsius": [150, 250, 350, 450], "gas_pressure_Pa": 10, "log10_collisions_with_a_site_per_second": [4.8, 4.7, 4.7, 4.7], "the_whole_molecule": {"vibrations": "calculated", "entropy_of_adsorption_J_per_mol_K_at_250_C_and_1_bar": -153, "desorption": {"log10_prefactor_per_second_at_250_C": 16.5, "arrhenius_activation_energy_eV_at_250_C": {"r²SCAN+rVV10": 0.78, "rev-vdW-DF2": 0.63, "optB88-vdW": 0.73, "HSE06-D3(BJ)": 0.7}, "log10_rate_constant_per_second": {"r²SCAN+rVV10": [7.2, 9.0, 10.2, 11.0], "rev-vdW-DF2": [9.0, 10.5, 11.4, 12.1], "optB88-vdW": [7.8, 9.5, 10.6, 11.4], "HSE06-D3(BJ)": [8.2, 9.8, 10.8, 11.6], "spread": [1.8, 1.5, 1.2, 1.1]}}, "log10_share_of_sites_taken_if_it_did_not_react": {"r²SCAN+rVV10": [-2.4, -4.2, -5.5, -6.3], "rev-vdW-DF2": [-4.2, -5.7, -6.7, -7.4], "optB88-vdW": [-3.1, -4.8, -5.9, -6.7], "HSE06-D3(BJ)": [-3.4, -5.0, -6.2, -6.9], "spread": [1.8, 1.5, 1.2, 1.1]}}, "reactions": [{"equation": "C₄H₁₂NSi* + H₂O → C₄H₁₃NOSi + H*", "note": "A constrained structure stands in for its transition state, so its rate is rough.", "vibrations": "calculated and estimated", "over_its_transition_state_from_the_bound_molecule": {"log10_prefactor_per_second_at_250_C": 13.5, "arrhenius_activation_energy_eV_at_250_C": {"r²SCAN+rVV10": 0.78, "rev-vdW-DF2": 0.66, "optB88-vdW": 0.73, "HSE06-D3(BJ)": 0.8}, "log10_rate_constant_per_second": {"r²SCAN+rVV10": [4.2, 5.9, 7.2, 8.1], "rev-vdW-DF2": [5.6, 7.1, 8.1, 8.9], "optB88-vdW": [4.8, 6.4, 7.6, 8.4], "HSE06-D3(BJ)": [4.0, 5.8, 7.0, 7.9], "spread": [1.6, 1.3, 1.1, 1.0]}}, "log10_chance_that_a_colliding_molecule_reacts_before_it_leaves": {"r²SCAN+rVV10": [-8.0, -6.0, -4.7, -3.8], "rev-vdW-DF2": [-7.4, -5.5, -4.3, -3.6], "optB88-vdW": [-10.4, -8.0, -6.3, -5.2], "HSE06-D3(BJ)": [-9.7, -7.4, -5.9, -4.8], "spread": [3.0, 2.5, 2.0, 1.6]}, "log10_rate_per_site_per_second_if_it_were_the_only_reaction": {"r²SCAN+rVV10": [-3.2, -1.3, 0.0, 0.9], "rev-vdW-DF2": [-2.6, -0.8, 0.4, 1.0], "optB88-vdW": [-5.6, -3.3, -1.7, -0.5], "HSE06-D3(BJ)": [-4.9, -2.7, -1.2, -0.1], "spread": [3.0, 2.5, 2.1, 1.5]}}, {"equation": "C₄H₁₂NOSi* + H₂O → C₄H₁₃NOSi + OH*", "note": "A constrained structure stands in for its transition state, so its rate is rough.", "vibrations": "calculated and estimated", "over_its_transition_state_from_the_bound_molecule": {"log10_prefactor_per_second_at_250_C": 13.5, "log10_rate_constant_per_second": {"r²SCAN+rVV10": [-5.5, -1.9, 0.6, 2.4], "rev-vdW-DF2": [-2.6, 0.5, 2.6, 4.1], "optB88-vdW": [-3.4, -0.2, 2.0, 3.6], "HSE06-D3(BJ)": [-8.5, -4.3, -1.4, 0.6], "spread": [5.9, 4.8, 4.0, 3.5]}}, "log10_rate_per_site_per_second_if_it_were_the_only_reaction": {"r²SCAN+rVV10": [-7.9, -6.1, -4.9, -4.0], "rev-vdW-DF2": [-6.8, -5.2, -4.1, -3.3], "optB88-vdW": [-6.5, -5.0, -3.9, -3.1], "HSE06-D3(BJ)": [-11.9, -9.3, -7.6, -6.3], "spread": [5.4, 4.3, 3.7, 3.2]}}]}, "notes_on_the_results": {"doubts": ["The layer is crowded, in that its weakest molecule gains 0.3 eV less than a lone one in r²SCAN+rVV10. Any one molecule's loss can relieve that, so a fast loss may only thin the layer.", "D3's coefficients for Mo switch near these structures, by a step of about 0.17 eV for each such atom, so HSE06-D3(BJ)'s values are less sure."]}, "run_times": ["r²SCAN+rVV10 relaxation, with the learned potential PET-MAD choosing the steps, 10 runs (139 to 159 atoms): 271 to 1,443 s each on 16 vCPUs (AMD EPYC, Intel Xeon).", "r²SCAN+rVV10 single point, with a search for lower electronic states, 11 runs (139 to 159 atoms): 209 to 785 s each on 16 vCPUs (AMD EPYC, Intel Xeon).", "r²SCAN+rVV10 relaxation of a molecule in the DFT code, with the learned potential PET-MAD choosing the steps, 3 runs (3 to 20 atoms): 14 to 128 s each on 8 vCPUs (AMD EPYC, Intel Xeon).", "r²SCAN+rVV10 single point of a molecule in the DFT code, with a search for lower electronic states, 3 runs (3 to 20 atoms): 15 to 165 s each on 8 vCPUs (AMD EPYC, Intel Xeon).", "search for the step's paths with the learned potential PET-MAD and D3(BJ), 2 runs (159 atoms): 5,982 to 8,068 s each on 32 vCPUs (Intel Xeon).", "r²SCAN+rVV10 search for saddles and their ends in the DFT code, with the learned potential PET-MAD choosing the steps, 2 runs (159 atoms): 4,557 to 9,928 s each on 16 vCPUs (AMD EPYC).", "search for the lowest product with the learned potential PET-MAD and D3(BJ), 2 runs (159 atoms): 588 to 770 s each on 32 vCPUs (AMD EPYC, Intel Xeon).", "r²SCAN+rVV10 search near a path's top in the DFT code, with the learned potential PET-MAD choosing the steps, 2 runs (159 atoms): 926 to 1,886 s each on 16 vCPUs (Intel Xeon).", "rev-vdW-DF2 single point, with a search for lower electronic states, 6 runs (139 to 159 atoms): 63 to 206 s each on 16 vCPUs (AMD EPYC, Intel Xeon).", "optB88-vdW single point, with a search for lower electronic states, 6 runs (139 to 159 atoms): 74 to 570 s each on 16 vCPUs (AMD EPYC, Intel Xeon).", "HSE06-D3(BJ) single point, with a search for lower electronic states, 6 runs (139 to 159 atoms): 763 to 1,628 s each on 16 vCPUs (AMD EPYC, Intel Xeon).", "anneals by molecular dynamics, and relaxations with a learned potential, and not DFT, 2 runs (139 atoms): 31 to 57 s each on one shared H100.", "rev-vdW-DF2 single point of a molecule in the DFT code, with a search for lower electronic states, 3 runs (3 to 20 atoms): 9 to 33 s each on 8 vCPUs (AMD EPYC).", "optB88-vdW single point of a molecule in the DFT code, with a search for lower electronic states, 3 runs (3 to 20 atoms): 16 to 32 s each on 8 vCPUs (AMD EPYC).", "HSE06-D3(BJ) single point of a molecule in the DFT code, with a search for lower electronic states (3 atoms): 10 s on 8 vCPUs (AMD EPYC).", "HSE06-D3(BJ) single point of a molecule in the DFT code, with a search for lower electronic states, 2 runs (20 atoms): 60 to 70 s each on 16 vCPUs (Intel Xeon).", "r²SCAN+rVV10 force constants by finite differences in the DFT code, 5 runs (139 to 159 atoms): 432 to 3,387 s each on 16 vCPUs (Intel Xeon).", "r²SCAN+rVV10 force constants by finite differences in the DFT code, 2 runs (3 to 20 atoms): 57 to 926 s each on 8 vCPUs (AMD EPYC)."]}